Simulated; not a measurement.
{"formula": "BaAg2SnSe4", "space_group": "I222", "property": "point defect", "of": {"defect": "Ba on Sn's site"}, "method": {"name": "HSE06 supercell at one k-point, with the atoms held where r²SCAN+rVV10 left them after a search in PBEsol, and corrected for its size", "program": "VASP 6.6.1, with our DFT code for the band gap and the permittivities, and pydefect 0.10.1 for the correction"}, "notes": ["Charges from 0 to −2 were calculated, in a supercell of 48 atoms whose images lie 11.2 Å apart. There, at one mean-value k-point, away from Γ, VASP relaxed eight defect structures with PBEsol, and then, with r²SCAN+rVV10, the best at each charge that the defect held. A relaxation stops, often at its first step in the second functional, once it is predicted to gain under 4 meV more in the first or 8 meV in the second, and that gain is counted. One that runs out of steps may have up to 50 meV left. The size correction (after Kumagai and Oba) uses a static permittivity of 10.6 to 14.5 by axis.", "Only the nearest neighbours are listed, so longer bonds may be left out.", "A shallow level's depth isn't the hybrid's own, since the model takes its mass and permittivity from the study in r²SCAN.", "The remaining notes are on the crystal's structure and ground state.", "r²SCAN+rVV10 puts Cu's and Ag's filled d levels too high, so such a compound's gap is typically 0.6 to 1.1 eV too narrow, and can close."], "caution": "Some of these results are doubtful; see the notes after them.", "values": {"host_band_gap_eV": 0.87, "stable_charges": [0, -1, -2], "further_charges_may_be_stable": true, "transition_levels": [{"charges": "0/-1", "above_valence_band_eV": 0.03, "below_conduction_band_eV": 0.83, "kind": "shallow acceptor"}, {"charges": "-1/-2", "above_valence_band_eV": 0.13, "below_conduction_band_eV": 0.74, "kind": "shallow acceptor"}]}, "structure": {"cell": {"a": 7.14, "b": 7.463, "c": 8.339}, "sites": [["Ag", "4i", 0, 0, 0.3208], ["Ba", "2b", 0.5, 0, 0], ["Sn", "2d", 0, 0.5, 0], ["Se", "8k", 0.205, 0.3019, 0.1738]], "relaxed_in": "r²SCAN+rVV10", "starting_structure": "a measured one from the Crystallography Open Database"}, "ground_state": {"method": "r²SCAN+rVV10", "program": "our DFT code", "energy_above_hull_meV_per_atom": 0, "magnetic_order": "none"}, "notes_on_the_results": {"notes": ["VASP then ran HSE06 on two of the defect's structures and on the perfect cell, with the atoms held. Those are the states that were stable in r²SCAN or might become so, and the hybrid hasn't tested any other charge. The valence-band top is the perfect cell's highest level, moved by r²SCAN's step from its k-point to the true top, and the gap of 0.9 eV is HSE06's by our DFT code. These values leave out spin–orbit coupling, which hardly changes the ground state's gap.", "As the Fermi level rises through the gap, the defect's charge goes from 0 to −1, then −2. (0/−1) is shallow: no deeper state of its hole was found, and a hydrogen-like model with a calculated band mass of 0.36 free-electron masses binds it by roughly 0.032 eV. (−1/−2) is shallow: no deeper state of its hole was found, and a hydrogen-like model with a calculated band mass of 0.36 free-electron masses binds it by roughly 0.13 eV. No positive state was found to be stable in the gap.", "Counting from the valence-band top, the study from r²SCAN+rVV10's energies, in the same gap, has (0/−1) shallow, about 0.032 eV from the valence-band top by a hydrogen-like model; (−1/−2) shallow, about 0.13 eV from the valence-band top by a hydrogen-like model.", "At a charge of −2, it has 4 Se at 3.03 Å, where Sn had 4 Se at 2.54 Å.", "In HSE06 some of the charge is in a band at a charge of −1, so that state is left out.", "No run was made at a positive charge, since the search stops where PBEsol shows no level of the defect's own for more holes, so such a state isn't ruled out.", "These further numbers aren't settled. A state at a charge of −1 isn't counted, since some of the charge is in a band. If it is counted, then by HSE06's own states, at −1 and −2, (−1/−2) lies 0.19 eV above the valence-band top. The energy of so spread a hole depends on the cell. At its one k-point, the perfect crystal's highest filled level lies 0.35 eV below the valence-band top, and the hole gains up to 0.10 eV by exchange with itself."], "on_the_method": {"known_error": "This sort of defect wasn't checked systematically, but donors' levels deeper than 0.1 eV were 0.3 eV from measured ones on average, and anion vacancies' 0.5 eV."}}, "run_times": {"this_property": ["Our DFT code, r²SCAN single point, 2 runs (8 atoms): 7 s (45 k-points) and 13 s (192 k-points) on 4 vCPUs (AMD EPYC).", "Our DFT code, r²SCAN single point with band energies, 2 runs (8 atoms, 108 k-points): 13 s (bands at 8 k-points) and 33 s (bands at 95 k-points) on 4 vCPUs (AMD EPYC).", "Our DFT code, HSE06 single point with band energies (8 atoms, 4×4×4 k-mesh, bands at 2 k-points): 62 s on 16 vCPUs (AMD EPYC).", "Our DFT code, HSE06 single point (8 atoms, 4×4×4 k-mesh): 48 s on 16 vCPUs (AMD EPYC).", "Our DFT code, r²SCAN single point with band energies (8 atoms, 96 k-points, bands at 4 k-points): 14 s on 4 vCPUs (AMD EPYC).", "Our DFT code, r²SCAN DFPT Γ-point phonons, permittivity and Born charges with their ground state (8 atoms, 192 k-points, 8×8×8 k-mesh for the density and further k-points of its own for the field's response): 1.9 min on 16 vCPUs (AMD EPYC).", "pydefect, finite-size charge corrections, 8 runs: 2 to 3 s each on 4 vCPUs (AMD EPYC), summing to 18 s.", "Its runs, timed or not, include those on the perfect crystal, and the semilocal search for the defect's structures."]}}